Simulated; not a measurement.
{"film": "amorphous In–Ga–Zn oxide (In:Ga:Zn = 5:1:6)", "defect": "one added H", "method": "Plane-wave PAW DFT in VASP 6.6.1, with the potentials In_d, Ga_d_GW, Zn, O and H, at 450 eV, in a periodic amorphous cell of about 72 metal atoms, made self-consistent at the one k-point (¼, ¼, ¼). Each run begins with a rough one in PBEsol, which in a charged cell gives a BRMIX warning, as it starts from neutral atoms. Every run is a single point at a structure that r²SCAN relaxed in our DFT code, in a cell that a learned potential had quenched. A defect's structure is a minimum from a search about one site. It needn't be the lowest there, nor its charge the stable one. The cell has one defect for about 100 O, and a uniform background cancels any charge. Its O are matched to the perfect film's by the least movement, which also names any vacant site, and a distance from the defect is from the nearest of that site and its H. r²SCAN and LAK are meta-GGAs, and HSE06 is a screened hybrid. A shift is a core electron's binding energy, as XPS sees it, less its element's mean in the perfect cell. An initial-state shift has no hole, and is that of the depth of r²SCAN's 1s level, for the metals too. A shift with the hole comes from the cost in total energy of taking an electron from one atom's O 1s, In 3d, Ga 2p or Zn 2p shell and out of the cell, while the valence electrons relax, without spin, and the atoms and the other core electrons are held. That cost less the 1s level's depth is set against its mean over eight O, or two atoms of that metal, drawn at random from the perfect cell, and the difference is added to the initial-state shift. A defect's cell is aligned with the perfect one on the levels of the half of the atoms that lie furthest from the defect. The atoms described are any hydroxyl's O, the nearest metal to any H on metal and, where electrons are trapped, the nearby metal or pair of metals whose spheres gain most s electrons in r²SCAN. Beside an H, those must also match the metals that hold the electrons in our DFT code. If that leaves no O or no metal, the most changed one is added, which is that within 4 Å whose 1s level the defect moves most, up or down. In, Ga and Zn count as bonded to O within 2.65, 2.35 and 2.5 Å, and to H within 2.45, 2.2 and 2.25, and H to O within 1.3.", "film's_making": "The film is modelled by 7 cubic, periodic and stoichiometric cells of 162 atoms, with no surface and no hydrogen of their own. A learned potential cooled each from a melt, at 10 K/ps from 1,900 to 700 K, at no pressure. 1 more of this film's cells was dropped for beginning to crystallise. r²SCAN relaxed the cells to zero pressure, though a cube keeps a shear stress of about 1 GPa, and aged them: it put a vacancy (neutral, and +2) or a proton at each O, or a hydride beside each metal atom, relaxed, undid that and relaxed again, and kept any form that was over 0.04 eV lower with no O–O or metal–metal bond. A wider search can still find lower ones. A sputtered or ALD film isn't made so, and its structure may differ.", "known_errors": "An initial-state shift can have the wrong sign beside a defect: in our first 450 or so defects, r²SCAN's hole added 0.4 to 1.0 eV at a hydroxyl, and took 0.3 to 1.0 eV from a metal with trapped electrons, 0.2 ± 0.1 from a hydride's metal and 0.1 ± 0.2 from an O beside a vacancy. Beside a charged defect that was alone, with no free carriers, the shifts would be roughly 0.2 eV higher for each positive charge and lower for each negative one, which can be 100% of them, and that isn't added. The few drawn atoms leave the zero of the shifts with a hole unsure by about 0.04 eV, or 8% of a shift of 0.5 eV. In five defects' cells, a cutoff of 600 eV or four k-points moved r²SCAN's shifts by at most 0.01 eV, or 2% of their mean size. Between gases, such shifts were within about 5% of those of PySCF with all electrons, though each metal had only two or three gases. No larger cell was tried, and no second code has repeated a film.", "lab_check": "Against hydroxyls' measured O 1s shifts in eight crystalline hydroxides and oxyhydroxides, r²SCAN's were 14% (0.16 eV) off on average, mostly too small, which passes our bar of 25%. LAK's and HSE06's were 12% off. In amorphous InGaZnO₄, ZnGa₂O₄ and ZnAl₂O₄, seven separations of O 1s from a metal's line, less the same in that metal's own oxide, were 92% (0.23 eV) off in r²SCAN, which misses that bar, though the sources themselves scatter by 0.1 to 0.3 eV. The shifts of metal–metal bonds in GaSe and InSe had the right sign and were 33% too small, but are too few for a test. No shift at a vacancy or a hydride was checked.", "series": "XPS shifts: added H atoms in amorphous In–Ga–Zn oxide (In:Ga:Zn = 5:1:6)", "cell": {"name": "cell 7, site 101", "atoms_with_no_defect": "In30 Ga6 Zn36 O90", "side_Å": 12.73, "film's_density_g/cm³": 6.14}, "charge": "−1", "hydrogen_is": "a hydroxyl", "atoms_within_4_Å_of_the_defect_or_described_below,_by_their_numbers_in_this_cell,_xyz_in_Å": "H 162: 0.00 0.00 0.00; O 153: 0.93 -0.13 -0.30; O 72: -1.77 -0.36 0.04; Ga 33: -1.78 0.83 -1.34; In 19: 1.06 -2.14 0.83; Ga 31: 0.61 -1.16 -2.17; Zn 45: 0.57 0.72 2.41; Zn 40: 2.36 1.12 0.22; O 97: -0.05 -2.50 -0.98; O 128: -0.73 0.02 -2.63; O 101: 0.10 -1.15 2.52; O 127: -1.14 1.61 2.09; O 158: -1.08 2.50 -0.99; Zn 53: -2.63 0.50 1.52; In 10: -2.22 -2.43 -0.66; Zn 69: -1.08 3.14 0.99; O 133: 2.00 2.15 1.88; O 149: 2.45 -1.32 -2.36; O 156: 2.53 2.55 -1.07; O 141: -2.54 -2.74 1.39; Zn 49: 2.75 -1.44 2.71", "about_this_form": ["In r²SCAN this form's highest filled level lies over the conduction edge or within 0.3 eV of it, so in a larger cell the band may take its electrons.", "Its H is bonded as at charge +1, and metals nearby trap the two further electrons. Except in Ga-rich films with no In, such forms nearly always lie over their site's form at +1 in HSE06, even with the Fermi level at the conduction edge.", "The film doesn't go back once this defect is undone, so its changes include a lasting rearrangement."], "atoms": [{"line": "O 1s of atom 153", "is": "a hydroxyl's O", "neighbours_(and_how_many_O_each_metal_has)": "Zn at 1.96 Å (4 O), Ga at 2.15 Å (5 O), In at 2.31 Å (5 O); H at 0.991 Å", "from_the_defect_Å": 0.99, "in_the_perfect_film": "Zn at 1.96 Å (4 O), Zn at 1.98 Å (4 O), Zn at 2.03 Å (5 O), In at 2.14 Å (5 O)", "moved_from_there_Å": 1.71, "initial-state_shift_in_r²SCAN_eV": 0.82, "of_which_the_change_from_the_perfect_film_eV": 0.39, "shift_with_the_hole_eV": {"r²SCAN": 1.28, "LAK": 1.36, "HSE06": 1.19}}, {"line": "Zn 2p of atom 49", "is": "a metal with a share of the trapped electrons", "neighbours": "O at 1.93, 2.01 and 2.09 Å; nearest metal In at 2.62 Å", "from_the_defect_Å": 4.12, "in_the_perfect_film": "O at 1.98, 1.99, 2.00 and 2.05 Å; nearest metal Zn at 2.98 Å", "moved_from_there_Å": 0.14, "s_electrons_gained_in_r²SCAN": 0.1, "initial-state_shift_in_r²SCAN_eV": 0.75, "of_which_the_change_from_the_perfect_film_eV": 0.53, "shift_with_the_hole_eV": {"r²SCAN": -0.24, "LAK": -0.35, "HSE06": -0.43}}, {"line": "In 3d of atom 19", "is": "a metal with a share of the trapped electrons", "neighbours": "O at 2.15, 2.18, 2.20, 2.27 and 2.31 Å; nearest metal Zn at 2.62 Å", "from_the_defect_Å": 2.53, "in_the_perfect_film": "O at 2.09, 2.10, 2.14, 2.14 and 2.26 Å; nearest metal Zn at 2.94 Å", "moved_from_there_Å": 1.05, "s_electrons_gained_in_r²SCAN": 0.08, "initial-state_shift_in_r²SCAN_eV": 0.21, "of_which_the_change_from_the_perfect_film_eV": 0.05, "shift_with_the_hole_eV": {"r²SCAN": -0.6, "LAK": -0.67, "HSE06": -0.8}}], "other_atoms_within_4_Å": {"columns": "the atom (and its neighbours), its distance from the defect in Å, its initial-state shift in r²SCAN, and the change in that from the perfect film, in eV", "rows": ["O 72 (InGaZn, was In2GaZn) 1.80 -0.29 -0.40", "Ga 33 (4 O) 2.38 -0.29 -0.15", "Ga 31 (5 O, was 4 O) 2.53 0.23 -0.14", "Zn 45 (4 O, was 5 O) 2.58 -0.01 0.37", "Zn 40 (4 O) 2.62 0.04 0.10", "O 97 (In3Ga) 2.69 0.20 -0.32", "O 128 (Ga2Zn) 2.73 0.12 -0.28", "O 101 (In2Zn, was In2Zn2) 2.78 -0.07 0.28", "O 127 (Zn4) 2.87 -0.37 0.01", "O 158 (In2GaZn) 2.90 -0.09 0.05", "Zn 53 (4 O) 3.08 -0.23 -0.20", "In 10 (5 O, was 6 O) 3.36 -0.12 -0.27", "Zn 69 (5 O) 3.46 -0.11 0.07", "O 133 (InZn3) 3.49 0.10 0.55", "O 149 (In2Ga) 3.65 -0.12 -0.18", "O 156 (In2Zn2) 3.75 -0.31 -0.03", "O 141 (In2Zn2) 3.99 -0.24 -0.26"]}, "initial-state_shifts_in_r²SCAN_of_the_cell's_89_O_other_than_a_hydroxyl's": {"mean_change_from_the_perfect_film_of_the_10_within_4_Å_eV": -0.06, "greatest_eV": {"here": 0.74, "at_the_same_sites_in_the_perfect_film": 0.75}, "number_over_+0.8_eV": {"here": 0, "at_the_same_sites_in_the_perfect_film": 0}}, "rough_addition_to_the_shifts_beside_the_defect_if_it_were_alone,_with_no_background_or_free_carriers,_as_a_point_charge_in_the_film's_calculated_static_permittivity_eV": -0.2, "mean_seconds_for_one_hole_on_16_vCPUs,_with_the_last_two_starting_from_r²SCAN's_orbitals": {"the start in PBEsol": 225, "r²SCAN": 420, "LAK": 529, "HSE06": 2514}, "run_times": ["r²SCAN ground state, with core levels and field gradients, in VASP, 2 runs (162 to 163 atoms): 623 to 650 s each on 16 vCPUs (AMD EPYC, Intel Xeon).", "single points with a core hole in r²SCAN, then LAK, then HSE06, in VASP, 3 runs (163 atoms): 3,355 to 3,994 s each on 16 vCPUs (AMD EPYC).", "LAK ground state, with core levels and field gradients, in VASP (163 atoms): 443 s on 16 vCPUs (AMD EPYC).", "HSE06 ground state, with core levels and field gradients, in VASP (163 atoms): 2,206 s on 16 vCPUs (AMD EPYC)."]}